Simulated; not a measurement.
{"formula": "BiInSn2Se5", "space_group": "Cmc2_1", "property": "spin–orbit splittings at the band edges", "method": {"name": "r²SCAN with spin–orbit coupling", "program": "dft", "known_error": "In our tests on 11 semiconductors with no atom heavier than tellurium, r²SCAN's split-off energies were typically 5% under the measured ones (in Carrier and Wei, arXiv:cond-mat/0403409), while its gaps are usually too narrow, and its spin splittings have had only one test against measurement (Sakano et al., arXiv:1205.3005)."}, "notes": ["The bands, and so the gap, were made self-consistent with spin–orbit coupling, with no atom moved.", "The ground state's gap with the coupling is from another run, whose band edges were sought in another way.", "Coordinates of k are in the reciprocal axes of the conventional cell.", "The remaining notes are on the crystal's structure and ground state.", "Without spin–orbit coupling, the gap in r²SCAN+rVV10 of a compound of Pb, Bi or Po can be far wider than the real one, as it is in PbTe and Bi₂Te₃.", "With spin–orbit coupling a gap in r²SCAN+rVV10 is usually too narrow, so it needn't be nearer the real one than the gap without."], "caution": "The crystal's structure or ground state is in some doubt; see the notes after the results.", "values": {"r²SCAN_gap_without_the_coupling_eV": 1.22, "r²SCAN_gap_with_the_coupling_eV": 0.82, "valence_top_at": "near k = (0.02, 0.56, 0.31)", "conduction_bottom_at": "near k = (0, 0.83, 0)", "valence_spin_splitting_meV": 54, "conduction_spin_splitting_meV": 140, "conduction_spin_splitting_coefficient_α_eV_Å": 1.4}, "structure": {"cell": {"a": 4.088, "b": 18.462, "c": 13.318}, "sites": [["Bi", "4a", 0, 0.2007, 0], ["In", "4a", 0, 0.4545, 0.4041], ["Sn", "4a", 0, 0.1284, 0.2946], ["Sn", "4a", 0, 0.1374, 0.6451], ["Se", "4a", 0, 0.0351, 0.0236], ["Se", "4a", 0, 0.2902, 0.6595], ["Se", "4a", 0, 0.3172, 0.3458], ["Se", "4a", 0, 0.3547, 0.9999], ["Se", "4a", 0, 0.4714, 0.7431]], "relaxed_in": "r²SCAN+rVV10", "starting_structure": "a calculated one from the Alexandria database"}, "ground_state": {"method": "r²SCAN+rVV10", "program": "dft", "energy_above_hull_meV_per_atom": 29, "magnetic_order": "none"}, "notes_on_the_results": {"notes": ["Without the coupling, neither edge is a threefold level that lies clear of the other bands, so no split-off energy is given.", "Spins at the valence edge: the band's two branches lie 54 meV apart. The edge lies 0.176 Å⁻¹ from the zone-boundary point k = (0, 1, 0.5), where time reversal makes them meet, and 178 meV higher than the band there. That is more than the splitting, so the edge has been moved by something else, and no linear coefficient describes it.", "Spins at the conduction edge: the band's two branches lie 139 meV apart. The edge lies 0.057 Å⁻¹ from the zone-boundary point k = (0, 1, 0), where time reversal makes them meet, and 42 meV lower than the band there. Near that point they part by 2αk, with a linear coefficient α of 1.36 eV Å along [0 1 0], 0.64 along [1 0 0], and next to nothing at right angles to both. The spins keep mostly to one axis, along [1 0 0]. Their component along it makes up 90% of their squared length, with each direction of k weighted by its splitting squared. But the spin–orbit field that splits the branches keeps less to one axis than the spins do, since they follow it more fully along some axes than along others. The field's share, which is the largest α² over the sum of α² along α's three principal axes, is 82%, and counts as the overall share. Rashba's pattern makes up 20% of the spins' squared length, with the same weights.", "The remaining notes are on the crystal's structure and ground state.", "The ground state's band edges weren't searched for again with spin–orbit coupling, so its gap with that may be too wide."]}, "run_times": {"this_property": ["r²SCAN single point, 2 runs (18 atoms): 17 s (20 k-points) and 43 s (80 k-points) on 4 vCPUs (AMD EPYC).", "r²SCAN single point with band energies, 2 runs (18 atoms, 20 k-points): 21 s (bands at 47 k-points) and 23 s (bands at 48 k-points) on 16 vCPUs (AMD EPYC).", "r²SCAN single point with band energies, 2 runs (18 atoms, 20 k-points): 41 s (bands at 13 k-points) and 45 s (bands at 21 k-points) on 4 vCPUs (AMD EPYC).", "r²SCAN+SOC single point with band energies (18 atoms, 20 k-points, with a search for the band edges over many further k-points): 2.4 min on 16 vCPUs (AMD EPYC).", "Together these used 59 vCPU-minutes."]}}